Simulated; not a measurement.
{"material": "amorphous SiO₂/largely crystalline HfO₂ with an oxide layer of 50% In and 50% Na", "family": "dipole layers between amorphous silica and largely crystalline hafnia", "design": {"dopant": "Na", "codopant": "In", "share": 50}, "added_cations_1e14_per_cm2": {"In": 3.63, "Na": 3.63}, "method": "Learned potentials made this structure. NEP89 quenched the two films, and PET-MAD relaxed them, and then, with every mass set to 25 u, melted the middle of the stack at 5000 K, held it at 3200 K for 4.5 ps, cooled it to 1400 K in 9 ps and then to 100 K, and relaxed it. r²SCAN at 500 eV (PAW, Γ point, dipole correction) then relaxed it for up to 12 steps, towards 0.12 eV/Å. Atoms tagged 0 stayed where the potentials put them, and those tagged 2 moved as one body. The undoped stacks' and crystalline oxides' values were calculated beforehand in the DFT code, with the same PAW files. A threshold shift is the vacuum step of a blank, which is the same stack with a layer of HfO₂, less this stack's.", "check_against_measurements": "This method missed its check: for six elements, differences between mean shifts were 0.32 V off, where 0.25 was allowed and predicting no change gives 0.44. That supports a large change's direction, and not its size. The other quantities are unchecked. No measured shift was compared for In. No measured shift was compared for Na.", "limits": "There is no silicon channel, gate metal or fixed charge, and the layer was put at the interface by hand. The potentials have no explicit long-range electrostatics. PET-MAD's energies favour large dipoles more than r²SCAN's do, so it probably exaggerates differences between layers. The slab's free faces can set its gap. The melt's height is fixed by an assumed volume for each oxide, which the added thickness mostly repeats.", "note": "This is one small glass. Its step scatters from glass to glass by 0.6 to 1.2 V, depending on the layer, so only the mean of many is a prediction. A state's shares are as the DFT code divides it among the atoms, and another division would give other shares.", "zero_of_the_shifts": "The blank only adds HfO₂ to HfO₂, which should shift nothing, yet its vacuum step lies 0.26 ± 0.05 V from that of the stack with no layer, for an unknown cause. So the zero of these shifts is unsure by about that much, and those from the blank were mostly more negative than the measured ones.", "threshold_shift_of_all_cells_V": {"mean": -0.918, "standard_error": 0.085, "cells": 128, "mean_from_the_stack_with_no_layer": -0.653}, "r2SCAN": {"vacuum_step_hafnia_less_silica_eV": 0.724, "slab_gap_eV": 2.649, "highest_filled_state_shares": {"O": 0.94, "Si": 0.0, "Hf": 0.04, "In": 0.01, "Na": 0.0}, "lowest_empty_state_shares": {"O": 0.57, "Si": 0.1, "Hf": 0.03, "In": 0.24, "Na": 0.06}, "threshold_shift_V": -2.274, "largest_force_left_eV_per_angstrom": 0.669, "dopants": {"In": {"effective_coordination_number": 4.77, "oxygen_bond_angstrom": 2.135, "share_of_its_oxygens_on_Si": 0.38, "share_of_its_oxygens_on_Hf": 0.62}, "Na": {"effective_coordination_number": 4.17, "oxygen_bond_angstrom": 2.452, "share_of_its_oxygens_on_Si": 0.59, "share_of_its_oxygens_on_Hf": 0.59}}, "Si_O_Si_bridges": 42, "oxygens_on_one_Si": 11, "O_O_bonds": 0}, "structure_from_the_learned_potentials": {"cell_angstrom": [10.5, 10.5, 29.0], "elements": "O O Si O O O O O O O Si O O O Si Si O O Si Si O O Si Si O O Si O Si Si O Si Si Si Si Si O Si Si O Si O Si O O O O O Si O O O O O O Si O O O O O O O Si O O Si O O O O O Hf O O Hf O O O O O Hf Hf Hf O Hf O O O O Hf O O O Hf O O Hf Hf O O O O O O O Hf O O O Hf Hf Hf O O O O O O O O Hf O O O Hf Hf Hf O Hf O Hf O O Hf O O O O Hf Hf Hf O O In In Na O O O O Na O O Na O O Na In In", "tags": "0101110100101101000010010111110001110000000001010000111101111101111110002112122122111122222122111122112112122111211221212211211212222112112212211111111111111111", "positions_angstrom": [[8.918, 8.432, 8.621], [4.579, 8.704, 12.349], [9.775, 1.052, 7.387], [7.927, 10.238, 10.371], [10.136, 9.02, 10.824], [5.589, 0.525, 11.326], [4.837, 8.443, 8.219], [9.213, 6.813, 12.784], [6.283, 1.078, 8.835], [0.777, 1.049, 6.8], [7.778, 7.541, 12.434], [5.702, 6.305, 5.79], [10.21, 9.714, 13.482], [5.035, 6.741, 10.235], [7.134, 6.383, 6.663], [0.49, 9.378, 12.128], [3.78, 4.45, 5.536], [2.109, 9.531, 5.675], [1.842, 8.138, 6.516], [5.511, 2.351, 8.189], [6.977, 1.609, 14.94], [2.535, 3.349, 7.489], [4.111, 5.93, 6.186], [7.846, 3.865, 10.64], [6.579, 3.515, 7.966], [0.882, 0.59, 11.613], [0.512, 1.472, 10.138], [4.163, 5.416, 12.225], [7.989, 2.077, 16.166], [8.689, 8.83, 10.131], [4.159, 5.885, 7.81], [8.142, 3.76, 7.688], [2.794, 3.078, 9.058], [2.01, 1.392, 12.831], [1.285, 3.893, 11.325], [9.669, 5.268, 12.874], [8.94, 2.442, 7.088], [2.239, 0.499, 6.373], [9.228, 8.556, 7.03], [8.087, 7.658, 6.261], [5.133, 6.892, 8.653], [8.111, 5.044, 6.663], [3.501, 2.99, 6.225], [4.367, 2.756, 9.258], [4.866, 2.257, 6.715], [0.086, 2.886, 10.795], [2.849, 6.98, 5.867], [6.326, 4.51, 10.796], [3.508, 9.333, 8.548], [3.264, 0.193, 7.654], [6.653, 6.576, 8.205], [2.259, 8.384, 8.085], [7.842, 7.658, 10.793], [0.67, 5.142, 12.103], [2.218, 2.907, 12.241], [4.265, 10.04, 11.566], [0.204, 7.961, 6.573], [2.237, 4.252, 10.036], [7.521, 2.258, 10.859], [6.532, 6.453, 12.581], [7.476, 8.866, 13.188], [1.766, 8.477, 12.271], [8.663, 4.085, 9.199], [6.826, 0.875, 10.342], [3.565, 9.779, 10.101], [8.676, 4.406, 11.89], [5.539, 5.802, 11.47], [1.964, 1.727, 9.488], [9.768, 4.717, 14.336], [9.102, 10.183, 6.778], [2.8, 1.732, 5.442], [9.939, 0.973, 9.007], [10.301, 7.852, 23.131], [5.027, 0.458, 20.026], [6.629, 8.989, 16.09], [6.8, 2.604, 23.134], [4.818, 7.75, 19.913], [1.553, 3.897, 23.505], [3.3, 1.129, 21.744], [9.014, 7.84, 19.182], [10.299, 9.103, 21.548], [3.3, 2.602, 23.131], [5.797, 0.197, 15.945], [10.306, 6.141, 19.201], [9.577, 2.086, 15.784], [6.8, 0.561, 19.058], [8.551, 1.458, 23.558], [3.3, 6.38, 21.746], [6.802, 6.379, 21.745], [8.549, 9.147, 23.506], [8.551, 5.266, 22.033], [2.599, 1.81, 17.772], [10.301, 6.381, 21.742], [1.549, 1.456, 23.556], [10.295, 8.825, 15.328], [6.858, 9.098, 18.716], [7.018, 6.428, 17.932], [9.729, 2.342, 19.635], [3.301, 7.853, 23.133], [5.05, 1.456, 23.557], [1.425, 10.042, 16.196], [9.622, 9.355, 17.192], [10.3, 1.13, 21.745], [8.85, 7.541, 15.488], [8.45, 5.49, 19.98], [5.051, 6.706, 23.558], [6.662, 7.306, 19.763], [6.8, 9.102, 21.549], [10.3, 3.854, 21.551], [3.277, 9.11, 18.132], [2.927, 8.588, 16.19], [7.988, 8.046, 17.192], [6.802, 7.852, 23.132], [7.756, 2.48, 19.356], [8.745, 0.199, 19.931], [5.046, 3.897, 23.506], [8.547, 3.899, 23.508], [1.71, 5.58, 19.886], [6.801, 1.13, 21.746], [5.38, 5.233, 19.787], [8.553, 6.706, 23.558], [5.05, 0.016, 22.033], [10.48, 1.222, 18.205], [10.104, 3.96, 18.646], [3.3, 3.853, 21.548], [3.34, 0.394, 18.926], [10.308, 9.56, 19.115], [1.549, 0.017, 22.03], [3.051, 6.697, 17.492], [5.05, 5.267, 22.033], [5.05, 9.147, 23.506], [8.549, 0.018, 22.033], [6.8, 3.852, 21.55], [1.05, 7.942, 19.249], [2.969, 7.279, 19.395], [1.548, 9.147, 23.504], [1.532, 1.411, 14.308], [5.125, 0.839, 17.663], [3.3, 9.101, 21.548], [10.3, 2.603, 23.134], [1.107, 1.624, 16.422], [1.55, 5.267, 22.033], [1.549, 6.706, 23.558], [3.596, 6.898, 14.915], [1.93, 5.704, 16.06], [7.026, 4.379, 18.827], [5.797, 7.817, 14.412], [7.6, 0.881, 17.194], [1.347, 3.741, 16.162], [4.158, 9.8, 15.26], [3.363, 0.623, 12.423], [4.614, 2.959, 11.83], [10.497, 6.089, 17.224], [1.55, 0.038, 19.907], [8.159, 0.437, 13.292], [7.73, 3.604, 16.77], [1.285, 7.591, 15.284], [3.203, 3.895, 19.222], [3.237, 7.211, 12.922], [9.736, 4.327, 16.371]]}, "structure_after_r2SCAN": {"cell_angstrom": [10.5, 10.5, 29.0], "elements": "O O Si O O O O O O O Si O O O Si Si O O Si Si O O Si Si O O Si O Si Si O Si Si Si Si Si O Si Si O Si O Si O O O O O Si O O O O O O Si O O O O O O O Si O O Si O O O O O Hf O O Hf O O O O O Hf Hf Hf O Hf O O O O Hf O O O Hf O O Hf Hf O O O O O O O Hf O O O Hf Hf Hf O O O O O O O O Hf O O O Hf Hf Hf O Hf O Hf O O Hf O O O O Hf Hf Hf O O In In Na O O O O Na O O Na O O Na In In", "tags": "0101110100101101000010010111110001110000000001010000111101111101111110002112122122111122222122111122112112122111211221212211211212222112112212211111111111111111", "positions_angstrom": [[8.918, 8.432, 8.621], [4.617, 8.656, 12.315], [9.775, 1.052, 7.387], [7.922, 10.232, 10.37], [10.191, 8.994, 10.662], [5.591, 0.479, 11.331], [4.837, 8.443, 8.219], [9.234, 6.733, 12.822], [6.283, 1.078, 8.835], [0.777, 1.049, 6.8], [7.774, 7.455, 12.494], [5.702, 6.305, 5.79], [10.105, 9.501, 13.298], [5.004, 6.697, 10.224], [7.134, 6.383, 6.663], [0.487, 9.303, 12.017], [3.78, 4.45, 5.536], [2.109, 9.531, 5.675], [1.842, 8.138, 6.516], [5.511, 2.351, 8.189], [6.028, 1.175, 14.548], [2.535, 3.349, 7.489], [4.111, 5.93, 6.186], [7.842, 3.824, 10.618], [6.579, 3.515, 7.966], [0.881, 0.534, 11.542], [0.523, 1.455, 10.124], [4.218, 5.327, 12.241], [7.08, 1.536, 15.778], [8.695, 8.837, 10.132], [4.159, 5.885, 7.81], [8.142, 3.76, 7.688], [2.794, 3.078, 9.058], [1.935, 1.266, 12.81], [1.313, 3.826, 11.356], [9.694, 5.168, 12.849], [8.94, 2.442, 7.088], [2.239, 0.499, 6.373], [9.228, 8.556, 7.03], [8.087, 7.658, 6.261], [5.133, 6.892, 8.653], [8.111, 5.044, 6.663], [3.501, 2.99, 6.225], [4.367, 2.756, 9.258], [4.866, 2.257, 6.715], [0.097, 2.858, 10.803], [2.849, 6.98, 5.867], [6.349, 4.486, 10.708], [3.508, 9.333, 8.548], [3.264, 0.193, 7.654], [6.653, 6.576, 8.205], [2.259, 8.384, 8.085], [7.86, 7.701, 10.875], [0.693, 5.1, 12.101], [2.182, 2.827, 12.316], [4.259, 10.006, 11.567], [0.204, 7.961, 6.573], [2.243, 4.224, 10.067], [7.539, 2.228, 10.862], [6.553, 6.366, 12.507], [7.631, 8.73, 13.392], [1.818, 8.48, 12.012], [8.663, 4.085, 9.199], [6.806, 0.866, 10.352], [3.57, 9.785, 10.086], [8.672, 4.395, 11.849], [5.532, 5.714, 11.412], [1.959, 1.724, 9.453], [9.781, 4.454, 14.259], [9.102, 10.183, 6.778], [2.8, 1.732, 5.442], [9.939, 0.973, 9.007], [9.446, 7.137, 22.788], [4.238, -0.249, 19.681], [5.834, 8.35, 15.815], [5.945, 1.889, 22.79], [3.988, 7.026, 19.56], [0.698, 3.182, 23.162], [2.445, 0.414, 21.401], [8.194, 7.207, 18.884], [9.444, 8.388, 21.204], [2.446, 1.888, 22.788], [4.993, -0.467, 15.529], [9.443, 5.479, 18.96], [8.658, 1.565, 15.3], [5.974, -0.075, 18.65], [7.696, 0.743, 23.214], [2.445, 5.665, 21.402], [5.947, 5.664, 21.402], [7.694, 8.432, 23.162], [7.696, 4.552, 21.69], [1.875, 1.137, 17.544], [9.446, 5.666, 21.398], [0.694, 0.741, 23.212], [9.446, 8.247, 14.899], [6.074, 8.463, 18.397], [6.151, 5.81, 17.636], [8.873, 1.653, 19.345], [2.446, 7.138, 22.789], [4.195, 0.742, 23.214], [0.586, 9.47, 15.865], [8.849, 8.668, 16.825], [9.445, 0.415, 21.402], [7.996, 6.84, 15.156], [7.554, 4.856, 19.652], [4.196, 5.992, 23.214], [5.851, 6.733, 19.462], [5.945, 8.387, 21.206], [9.445, 3.139, 21.208], [2.454, 8.393, 17.83], [2.129, 8.001, 15.866], [7.234, 7.377, 16.899], [5.947, 7.137, 22.789], [6.908, 1.831, 18.993], [7.932, -0.452, 19.563], [4.191, 3.183, 23.163], [7.692, 3.184, 23.164], [0.852, 4.859, 19.548], [5.946, 0.415, 21.402], [4.377, 4.421, 19.464], [7.698, 5.991, 23.214], [4.195, -0.698, 21.689], [9.653, 0.64, 17.845], [9.216, 3.316, 18.414], [2.445, 3.138, 21.204], [2.546, -0.346, 18.65], [9.502, 8.876, 18.772], [0.694, -0.698, 21.687], [2.152, 5.97, 17.135], [4.195, 4.552, 21.69], [4.195, 8.432, 23.162], [7.694, -0.697, 21.689], [5.945, 3.137, 21.206], [0.228, 7.247, 18.935], [2.135, 6.517, 19.044], [0.694, 8.432, 23.16], [1.305, 1.149, 14.215], [4.321, 0.069, 17.288], [2.446, 8.386, 21.205], [9.446, 1.888, 22.79], [0.422, 1.009, 16.229], [0.695, 4.552, 21.69], [0.694, 5.992, 23.214], [3.083, 6.565, 14.686], [0.81, 5.11, 15.824], [6.097, 3.738, 18.563], [5.533, 6.611, 14.539], [6.778, 0.298, 16.769], [0.491, 3.076, 16.187], [3.271, 9.318, 14.93], [3.351, 0.576, 12.44], [4.677, 2.873, 12.806], [9.497, 5.481, 16.977], [0.698, -0.632, 19.556], [8.121, 0.435, 13.286], [6.846, 3.044, 16.426], [0.494, 7.032, 14.986], [2.365, 3.189, 18.827], [3.171, 7.186, 12.788], [8.908, 3.602, 16.241]]}, "run_times": ["melt and quench of 2 cells with the learned potential PET-MAD, 64 runs (160 atoms): 1,886 to 6,805 s each on 4 vCPUs (AMD EPYC, Intel Xeon).", "r²SCAN relaxation, 128 runs (160 atoms): 115 to 591 s each on 16 vCPUs (AMD EPYC, Intel Xeon).", "HSE06 single point, 4 runs (160 atoms): 429 to 851 s each on 16 vCPUs (AMD EPYC, Intel Xeon)."]}